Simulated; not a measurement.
{"property": "capture of carriers at a defect's level", "host": "α-quartz SiO₂", "formula": "SiO2", "space_group": "P3_221", "defect": "N on a site of O next to an interstitial H", "symbol": "N_O–H_i", "level": "(-1/-2)", "series": ["Capture at the levels of N_O–H_i in α-quartz SiO₂", "Capture at the (-1/-2) level of N_O in α-quartz SiO₂, alone and with a neighbouring defect", "Capture at the (-1/-2) level of H_i in α-quartz SiO₂, alone and with a neighbouring defect"], "method": "Every value is calculated by DFT, and not measured, in our plane-wave PAW DFT code. Each is under its method's name: the screened hybrid HSE06; DD-r²SCAN, which is r²SCAN with a share of 1/ε∞ = 0.417 of unscreened exact exchange; the middle-range hybrid HISS; or plain r²SCAN, whose gap is too narrow. The cell has 144 sites, on r²SCAN's lattice, with one mean-value k-point and smooth cutoffs centred on 510 eV (HSE06 and HISS) and 540 eV (DD-r²SCAN and r²SCAN). Each charge's start came from a search of many sites, shapes and spins in r²SCAN and HSE06, on an earlier build. HSE06 relaxed those starts. To find two states that a downhill path joins, one charge's structure is then given the other charge and relaxed. Each method relaxed both states at those spins, and followed each along the line through the minima, with closed shells kept unpolarised. Lower electronic states were searched for at both minima's structures, and not at the other points. The points take a looser SCF tolerance than the default, which moved a test's energy by under 0.2 meV. Where the carrier leaves its orbital on the defect, the difference of the two curves is extended as a straight line. Levels have Kumagai and Oba's correction (Phys. Rev. B 89, 195205), and count from that method's own band edges. The ions beyond the cell are added, as a second vibration that a point charge displaces, to the relaxation energies, Huang–Rhys factors, light, barriers and cross-sections. Cross-sections follow Alkauskas, Yan and Van de Walle (Phys. Rev. B 90, 075202), on each method's anharmonic curves. All take HSE06's electron–phonon coupling with the bands within 26 meV of the edge, uncorrected for the cell's charge, and a point charge's Sommerfeld factor at HSE06's harmonic mean mass. That analysis is by our own code. There is no spin–orbit coupling, dispersion term, vibrational entropy or narrowing of the gap by vibrations.", "lab_check": {"result": "This kind missed most of the marks that were set before it was compared with measurements. Only its levels passed. The figures are HSE06's, mostly for Si, Ge and GaN, and no gate oxide or silicon nitride was checked.", "levels": "Passed in HSE06 and DD-r²SCAN, and missed in the other two. 55 of 57 were found, and missed by 0.13 eV on average (10% of the gap), and by up to 0.67. DD-r²SCAN's missed by 0.13, HISS's by 0.18 and r²SCAN's by 0.28. Differences within a host missed by 0.14 eV, which is 90% of their mean size, though those over 0.2 eV had the right sign in 93% of pairs. The only three in oxides (Ga₂O₃ and ZnO) were all about 0.4 eV too shallow (34 to 71% of their depth). HSE06's gaps of GaN and AlN are 8% too narrow, and the other hybrids' 5 to 16% too wide. Oxides' gaps may be further off.", "relaxation_energies": "Missed. 20 were too large by 0.17 eV on average (53% of the measured mean), as an offset and not a factor, and the other hybrids' were larger still. In GaN about 0.07 eV of that comes from how the measured ones are defined. Changes within a host were good to 28%, and those over 0.1 eV had the right sign in 96% of pairs. Ten phonon energies were 37% too low, largely as they leave out the ions beyond the cell.", "light": "Missed. All 16 energies were too low, by 0.45 eV on average (17%; DD-r²SCAN's missed by 12% and HISS's by 11%) and by up to 1.3 in ZnO, though changes over 0.2 eV within a host all had the right sign. Ten widths in GaN were within 11% on average, but their order was unreliable.", "cross_sections": "Missed badly. 30 of 44 got a value. The 16 that release under three times their relaxation energy were off by a median factor of 10, and by up to 10⁵. The other 14 were off by a median factor of about 6,000, and by up to 10¹⁰ or more, nearly all too low, as were all 7 at attractive centres.", "barriers": "Missed. The cross-sections' own had a value for only 11, which missed by 0.02 eV on average, or as much as their size. Of the 16 classical barriers on the curves, 8 were under 0.1 eV, and the rest were 0.12 to 2.3 eV. So a high barrier or a small cross-section here doesn't show that the real capture is slow."}, "known_error": "A random sample, of 69 levels of 25 defects, was repeated in HSE06 in a cell about twice as large, at one k-point. In gaps over 2 eV the levels moved by 0.3% of the gap on average, the relaxation energies by 1.5% of their mean and the barriers by 5% of theirs. In narrower gaps those were 1.3%, 7% and 27%, the last mostly in a few cases. Cross-sections typically moved under twofold, but at worst by over 10⁵ (in Ge). By the later, fuller set of those repeats, about one in nine distances between the minima, and one in seven Huang–Rhys factors, moved by 10% or more. Searching 26 crossings in all coordinates changed their barriers by about 20% of their mean, and lowered 5 by over 0.1 eV. In a small cell, VASP's HSE06 repeated 172 sums of the two relaxation energies to 0.3% of their mean in the wider gaps, and to 0.5% in the narrower. In one more it ended in another electronic state, and was 55% higher. A barrier that rests on an extended curve is rough. Searching 61 defects again, with three times the random moves, found a lower state at 7 of their 183 stable charges (4%).", "definitions": "Q is the mass-weighted distance along the straight line from the higher charge's minimum (x = 0) to the lower's (x = 1). A charge's relaxation energy is its energy at the other's structure above its own minimum. Its phonon energy is from the cell's curvature along Q about that minimum, and its Huang–Rhys factor counts the phonons in its relaxation. A barrier on the curves is the least classical energy at which the two states meet, with the carrier at its band's edge. Tunnelling or a crossing off the line can make a real activation energy far lower, and a repulsive centre's field adds to it. Marcus's is (released − λ)²/4λ, for the mean relaxation energy λ, where the two are within twofold. A capture is inverted if it releases more than the final charge's relaxation energy. Light's energies are vertical ones, between the level and that band's edge. They're given where they lie in the gap and both charges keep the carrier on the defect, and don't show that it glows. A width is at half height, for a Gaussian. It takes one vibration along the line for all those in the cell, and so is narrower than they would give wherever soft and stiff ones both take part. A cross-section is for direct capture by many phonons alone, into one final structure, and is the coefficient over √(3kT/m), with the density-of-states mass. It leaves out capture through excited or hydrogen-like states, other vibrations, Auger capture and light, so a real one can be far larger. The carrier is taken to be in its band, though many oxides trap holes by themselves. A host's atom between the sites, with an empty site beside it, has sometimes just swung aside by about 1 Å, with its bonds whole. A small v is a vacancy.", "notes_with_values_in_HSE06_unless_they_name_another_method": ["Some of these results are doubtful; see the notes after them."], "band_gap_eV": {"HSE06": 7.82, "DD-r²SCAN": 10.58, "HISS": 8.97, "r²SCAN": 6.61}, "level_above_valence_band_eV": {"HSE06": 6.33, "DD-r²SCAN": 8.04, "HISS": 7.0, "r²SCAN": 5.48}, "distance_between_the_minima_u½Å": {"HSE06": 4.36, "DD-r²SCAN": 5.6, "HISS": 5.13, "r²SCAN": 3.99}, "longest_move_of_an_atom_Å": {"HSE06": 0.83, "DD-r²SCAN": 0.85, "HISS": 0.83, "r²SCAN": 0.86}, "part_of_each_relaxation_energy_from_ions_beyond_the_cell_eV": 0.33, "states": [{"charge": -1, "net_spin_μB": 1, "structure_in_HSE06": "One H lies between the sites, with 1 N at 1.08 Å, 3 Si at 2.28 to 2.30 Å and 1 O at 2.58 Å. One N lies on a 2-fold site of O, with 1 H at 1.08 Å and 2 Si at 1.67 Å. Those two atoms are 1.08 Å apart.", "relaxation_energy_eV": {"HSE06": 2.37, "DD-r²SCAN": 2.57, "HISS": 2.53, "r²SCAN": 2.18}, "phonon_energy_meV": {"HSE06": 107, "DD-r²SCAN": 103, "HISS": 104, "r²SCAN": 107}, "Huang_Rhys_factor": {"HSE06": 22.0, "DD-r²SCAN": 24.0, "HISS": 24.0, "r²SCAN": 20.0}}, {"charge": -2, "net_spin_μB": 0, "structure_in_HSE06": "One H lies between the sites, with 1 Si at 1.48 Å. One N lies 0.36 Å from a 2-fold site of O, with 2 Si at 1.59 Å. Those two atoms are 2.36 Å apart.", "relaxation_is_a_rough_one_from_an_extended_curve_in": "DD-r²SCAN", "relaxation_energy_eV": {"HSE06": 3.19, "DD-r²SCAN": 4.09, "HISS": 3.76, "r²SCAN": 2.89}, "phonon_energy_meV": {"HSE06": 57, "DD-r²SCAN": 49, "HISS": 51, "r²SCAN": 59}, "Huang_Rhys_factor": {"HSE06": 53.0, "DD-r²SCAN": 80.0, "HISS": 70.0, "r²SCAN": 46.0}}], "electron_capture": {"reaction": "N_O–H_i(-1) + e⁻ → N_O–H_i(-2)", "centre": "repulsive", "energy_released_eV": {"HSE06": 1.49, "DD-r²SCAN": 2.54, "HISS": 1.97, "r²SCAN": 1.12}, "Marcus's_barrier_eV": {"HSE06": 0.15, "DD-r²SCAN": 0.05, "HISS": 0.11, "r²SCAN": 0.2}, "absorbed_light_that_frees_the_carrier_eV": {"HSE06": 3.86, "DD-r²SCAN": 5.12, "HISS": 4.5, "r²SCAN": 3.31}, "doubts_on_the_cross_section": "A point charge overstates the repulsion of so heavy or weakly screened a carrier.", "direct_multiphonon_cross_section_at_300_K_cm²": {"HSE06": "under 1e-24", "DD-r²SCAN": "under 1e-24", "HISS": "under 1e-24", "r²SCAN": "under 1e-24"}, "in_HSE06": {"coupling_eV_per_u½Å": 0.048, "coupling_taken_at": "N_O–H_i(-2)", "Sommerfeld_factor_at_300_K": 3.5e-05}}, "hole_capture": {"reaction": "N_O–H_i(-2) + h⁺ → N_O–H_i(-1)", "centre": "attractive", "energy_released_eV": {"HSE06": 6.33, "DD-r²SCAN": 8.04, "HISS": 7.0, "r²SCAN": 5.48}, "barrier_rests_on_an_extended_curve_in": "DD-r²SCAN", "barrier_on_the_curves_eV": {"HSE06": "over 2.5", "DD-r²SCAN": "over 2.5", "HISS": "over 2.5", "r²SCAN": "over 2.5"}, "Marcus's_barrier_eV": {"HSE06": 1.14, "DD-r²SCAN": 1.66, "HISS": 1.18, "r²SCAN": 0.85}, "emitted_light_eV": {"HSE06": 3.96, "DD-r²SCAN": 5.46, "HISS": 4.47, "r²SCAN": 3.3}, "its_width_at_0_K_eV": {"HSE06": 0.6, "DD-r²SCAN": 0.57, "HISS": 0.58, "r²SCAN": 0.6}, "doubts_on_the_cross_section": "An attractive centre often captures much faster through its hydrogen-like states.", "direct_multiphonon_cross_section_at_300_K_cm²": {"HSE06": "under 1e-24", "DD-r²SCAN": "under 1e-24", "HISS": "under 1e-24", "r²SCAN": "under 1e-24"}, "in_HSE06": {"coupling_eV_per_u½Å": 0.029, "coupling_taken_at": "N_O–H_i(-2)", "Sommerfeld_factor_at_300_K": 130.0}}, "agreement_between_methods": {"the_level_lies": {"in the gap's upper half": "HSE06, DD-r²SCAN, HISS and r²SCAN"}, "the_lower_barrier_on_the_curves_is": {"the electron's": "HSE06, DD-r²SCAN, HISS and r²SCAN"}, "the_electron's_capture_is": {"not inverted": "HSE06, DD-r²SCAN, HISS and r²SCAN"}, "the_hole's_capture_is": {"inverted": "HSE06, DD-r²SCAN, HISS and r²SCAN"}, "range_of_λ_among_the_hybrids_as_percent_of_its_mean": 18}, "atoms_in_HSE06": {"orbital_that_takes_the_carrier": "By Löwdin's projections at x = 0.43 and one k-point, which can make like atoms differ, it has 26% on N1 (mostly p), 25% on H1 (mostly s), 22% on Si3 (mostly p), 6% on O4 (mostly p) and 6% on O2 (mostly p), and 1% on the half of the atoms that is furthest from the defect.", "bonds_and_near_distances_that_change_most_Å_from_-1_to_-2": ["H1–N1 1.081 → 2.357", "Si3–H1 2.299 → 1.482", "Si2–N1 1.674 → 1.589", "Si1–N1 1.668 → 1.585", "Si3–O5 1.706 → 1.752", "O3–Si2 1.624 → 1.659"], "columns": "atom | place at x = 0, in Å from the defect's middle | move to x = 1, in Å | moments at x = 0 and 1, in μB | Bader charges likewise", "nearest_atoms": ["H1 | 0.26 -0.36 0.31 | 0.38 -0.61 0.43 | 0.12 0.00 | 0.34 -0.71", "N1 | -0.26 0.36 -0.31 | -0.22 0.25 -0.31 | 0.09 0.00 | -2.08 -2.35", "Si1 | -1.79 0.68 0.29 | -0.02 0.04 -0.04 | 0.02 0.00 | 3.31 3.30", "Si2 | 0.74 0.91 -1.53 | -0.03 0.07 -0.07 | 0.02 0.00 | 3.31 3.30", "Si3 | 1.60 -1.33 1.91 | -0.07 -0.01 -0.04 | 0.36 0.00 | 2.82 3.26", "O1 | -2.78 1.22 -0.88 | -0.28 0.13 0.26 | 0.01 0.00 | -1.68 -1.69", "O2 | 2.89 -0.74 1.00 | -0.01 -0.01 0.03 | 0.10 0.00 | -1.69 -1.67", "O3 | 0.23 2.31 -2.18 | 0.27 0.12 -0.20 | 0.00 0.00 | -1.68 -1.68", "O4 | 0.86 -2.83 1.66 | 0.10 -0.13 0.05 | 0.10 0.00 | -1.70 -1.68", "O5 | 2.60 -1.90 3.17 | -0.03 0.01 -0.01 | 0.00 0.00 | -1.66 -1.66"]}, "curves_in_HSE06": {"columns": "x | Q in u½Å | the cell's energy in eV above its own minimum, of N_O–H_i(-1) | of N_O–H_i(-2). Brackets mark a point that the curve leaves out, as one charge's electrons are changing their state there or before it, and a dash one that wasn't obtained.", "points": ["-0.24 | -1.06 | 2.665 | (5.602)", "-0.20 | -0.89 | 1.575 | (4.522)", "-0.14 | -0.61 | 0.576 | (3.527)", "0.00 | 0.00 | 0.000 | (2.856)", "0.14 | 0.62 | 0.198 | (2.669)", "0.29 | 1.25 | 0.486 | 2.237", "0.43 | 1.87 | 0.743 | 1.614", "0.57 | 2.49 | 0.993 | 0.995", "0.71 | 3.12 | 1.268 | 0.482", "0.86 | 3.74 | 1.598 | 0.132", "1.00 | 4.36 | 2.034 | 0.000", "1.15 | 5.02 | 2.698 | 0.182", "1.27 | 5.53 | 3.455 | 0.634", "1.38 | 6.04 | 4.506 | 1.437", "1.50 | 6.53 | 5.908 | 2.639"]}, "host_crystal": {"primitive_cell_Å": ["4.9192 0.0000 0.0000", "-2.4596 4.2602 0.0000", "0.0000 0.0000 5.4160"], "supercell_matrix": [[-2, 1, 0], [-2, -3, 0], [2, 1, 2]], "nearest_image_Å": 13, "means_over_directions_in_r²SCAN": {"optical_permittivity": 2.4, "static_permittivity": 4.5, "mean_longitudinal_optical_phonon_meV": 124}, "masses_of_one_band_and_valley_in_HSE06": {"electron": {"density_of_states": 0.49, "harmonic_mean": 0.49}, "hole": {"density_of_states": 4.2, "harmonic_mean": 3.0}}}, "notes_on_the_results": {"notes_with_values_in_HSE06_unless_they_name_another_method": ["N_O–H_i(-1) is never the lowest charge (a negative U), by at least 1.14 eV: 0 and -2 are equal at 7.44 eV from the valence band's edge.", "This N_O–H_i(-2) lies 0.04 eV above the lowest that was found at that charge. The level between the two charges' lowest states is at 6.29 eV from the valence band's edge.", "At the other charge's structure N_O–H_i(-2) has a lower electronic state than the one whose values are given: by 0.15 eV in HSE06 (net spin 0 μB), 0.23 eV in HISS (net spin 0 μB) and 0.15 eV in r²SCAN (net spin 0 μB).", "In the search for starts this pair at -2 lay above its separated parts at every Fermi level, so there it isn't bound, and would last only while they can't move.", "When the lowest N_O–H_i(-2) was given a hole, it relaxed to a state 0.48 eV above the lowest N_O–H_i(-1).", "In HSE06 the relaxation energy of N_O–H_i(-2) is from a calculated point that the curves leave out, where the carrier has partly spread. The extended curve passes above it, at 3.76 eV, since the spreading lowers that point and the extension can overshoot.", "In HSE06, HISS and r²SCAN the bound on the hole's barrier holds only on this straight line. Two parabolas with the mean relaxation energy would cross at under half that height, so a bent path may be far lower.", "In HSE06 and HISS the curves leave out one or more points at or between the minima, from where the energy or slope breaks from their trend, so barriers beyond that are less sure.", "In HSE06, DD-r²SCAN, HISS and r²SCAN an atom moves by over 0.6 Å, so one straight vibration describes the change only roughly.", "In HISS the relaxation energy of N_O–H_i(-2) is from a calculated point that the curves leave out, where the carrier has partly spread. The extended curve passes above it, at 4.32 eV, since the spreading lowers that point and the extension can overshoot.", "In r²SCAN the relaxation energy of N_O–H_i(-2) is from a calculated point that the curves leave out, where the carrier has partly spread. The extended curve passes above it, at 3.33 eV, since the spreading lowers that point and the extension can overshoot.", "A level that involves a strongly relaxed state can depend on the cell. "]}, "run_times": ["HSE06 relaxation and search for lower electronic states in our DFT code, 4 runs (145 atoms): 18 to 28 s each on one H100.", "HSE06 in our DFT code: both charges' relaxations, the points of both curves, and the searches for lower electronic states (145 atoms): 155 s on one H100.", "HSE06 relaxation of the perfect supercell, and band edges in the primitive cell, in our DFT code (144 atoms): 15 s on one H200.", "HSE06 electron–phonon couplings with the band edges in our DFT code (145 atoms): 129 s on one H100.", "DD-r²SCAN in our DFT code: both charges' relaxations, the points of both curves, and the searches for lower electronic states (145 atoms): 250 s on one H100.", "DD-r²SCAN relaxation of the perfect supercell, and band edges in the primitive cell, in our DFT code (144 atoms): 14 s on one H200.", "HISS in our DFT code: both charges' relaxations, the points of both curves, and the searches for lower electronic states (145 atoms): 227 s on one H100.", "HISS relaxation of the perfect supercell, and band edges in the primitive cell, in our DFT code (144 atoms): 24 s on one H200.", "r²SCAN in our DFT code: both charges' relaxations, the points of both curves, and the searches for lower electronic states (145 atoms): 811 s on 32 vCPUs (AMD EPYC 9755).", "r²SCAN relaxation of the perfect supercell, and band edges in the primitive cell, in our DFT code (144 atoms): 10 s on 32 vCPUs (AMD EPYC)."]}